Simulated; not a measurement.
{"formula": "Y4Mg3Co", "space_group": "P4/mmm", "property": "orbital make-up of the electronic states", "method": {"name": "r²SCAN, with Löwdin's projections of the states", "program": "our DFT code", "known_error": "In our tests on 61 crystals, our DFT code and VASP agreed within 0.05 eV on a centre and 1 point on a share nine times in ten, but another choice of orbitals often changes a share by 10 to 60% of itself, and typically moves a centre by 0.1 eV, or by 0.3 for an early metal's d and 0.7 for a metal's p."}, "notes": ["Our DFT code projects the states on free atoms' orbitals, made orthogonal by Löwdin's method, and our own script averages over energy, so counts and shares are approximate.", "A shell's centre is the mean energy of the middle 80% of its filled states, over all its element's atoms, and its marks are the means around their 10% and 90% points. Its count includes its share of the bonds, so a formally empty shell has one too.", "Energies are from the Fermi level, and states are counted down to −12 eV, or −17 for Y 4d. A shell may have gaps between its marks, so its centre is a mean and needn't be a level. Weight in a distant band can pull a mark far out, and the centre too.", "Densities of states are of both spins, and are converged to about 5%, except beside narrow peaks and in dips. Those at the Fermi level are averaged over about 0.1 eV, so beside a steep edge they take in its tail.", "The rest of the states lies in shells that aren't named, such as most elements' outer s, or in no orbital, as between the atoms. Most metals' empty p shells aren't projected on, so their neighbours' counts and shares take in part of that weight.", "The d shell of Y is wide enough to take in part of the neighbours' states, so its weight in the filled states and at the Fermi level can be too high.", "The remaining notes are on the crystal's structure and ground state.", "r²SCAN puts the magnetic metals Cr, Fe and Co too low in energy beside many of their compounds, so one that has been made can seem unstable, most of all where that element is among its competing phases.", "r²SCAN can give a metal moments that are too large, or that the real one lacks, and can choose the wrong order."], "structure": {"cell": {"a": 3.533, "c": 16.478}, "sites": [["Y", "2g", 0, 0, 0.1317], ["Y", "2g", 0, 0, 0.4022], ["Mg", "1c", 0.5, 0.5, 0], ["Mg", "2h", 0.5, 0.5, 0.2642], ["Co", "1d", 0.5, 0.5, 0.5]], "relaxed_in": "r²SCAN", "starting_structure": "a calculated one from the Alexandria database"}, "values": {"filled_shells": {"Y 4d": {"electrons_per_atom": 2.4, "centre_eV": -1.25, "lower_mark_eV": -3.0, "upper_mark_eV": -0.2}, "Co 3d": {"electrons_per_atom": 7.8, "centre_eV": -1.92, "lower_mark_eV": -3.0, "upper_mark_eV": -0.9}}, "states_at_the_fermi_level_per_eV_per_atom": 0.7, "mean_states_per_eV_per_atom_in_ranges_from_the_fermi_level": {"−1.5 to 0 eV": 0.97, "−0.3 to 0 eV": 0.89, "0 to 0.3 eV": 0.56, "0 to 1.5 eV": 0.76}, "shares_at_the_fermi_level_percent": {"Y 4d": 72, "Co 3d": 3, "the rest": 25}, "states_at_the_fermi_level_per_eV_per_atom_of_its_element": {"Y 4d": 1.01, "Co 3d": 0.15}}, "ground_state": {"method": "r²SCAN", "program": "our DFT code", "energy_above_hull_meV_per_atom": 6, "magnetic_order": "ferrimagnetic"}, "notes_on_the_results": {"notes": ["Within 1.5 eV of the Fermi level the density of states, per eV and atom and averaged over about 0.1 eV, is highest (1.34) at −1.20 eV. It stays above half of that from −1.43 to +0.03 eV. Within 1.5 eV of the Fermi level it is lowest (0.57) at +0.20 eV."]}, "run_times": {"this_property": ["Our DFT code, r²SCAN single point with density of states (8 atoms, 300 k-points, 1,444-point k-mesh for the density of states, spin-polarised): 29 s on 16 vCPUs (AMD EPYC)."]}}